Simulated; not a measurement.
{"fragment": "Ti(CH3)Cl", "formula": "TiCH3Cl", "face": "C49-TiSi₂(021)", "about": "Part of a network of reactions for the thermal atomic layer deposition of TiSi2 on itself. The slab was cut from the crystal at rev-vdW-DF2's lattice (a = 3.537, b = 13.585, c = 3.572 Å), and is 8.6 Å thick, with its lowest 56% of atoms held and Si outermost. In rev-vdW-DF2 it had the lowest surface energy, by only 0.1%, of 34 endings of 9 low-index faces that aren't polar, each in its smallest cell, at chemical potentials midway between those of the film's equilibria with its two neighbouring solids. In rev-vdW-DF2's tests of this slab with Cl, CO and an adatom, a finer k-mesh than the energies' moved an energy of adsorption by up to 0.010 eV (0.7%), a wider cell (where the site was the same) by 0.01 eV (0.8%), and more held layers by 0.04 eV (3.3%), where the percentages are of those energies' mean size. By rev-vdW-DF2's static energies this ending would take up more Si even at the film's Si-poor limit, so a lone fragment here binds to a face that would probably be partly covered. The solid TiSi2 of a cycle's reactions is the usual form, against which this one's static energy is -0.015 eV an atom in rev-vdW-DF2. The film is taken to be this form of the crystal, though it may grow in another, or be amorphous.", "method": "Plane-wave PAW DFT. rev-vdW-DF2 made the structures and vibrations, from starts that learned potentials proposed, and r²SCAN+rVV10, optB88-vdW and RPBE are single points on those structures. optB88-vdW is close kin to rev-vdW-DF2, so their agreement shows little, and RPBE has no dispersion, so it binds large fragments too weakly. A star marks what is adsorbed. Each fragment is alone in its cell on a clean face, where a film that grows is crowded and rough. Energies are electronic, with no zero-point energy unless they say so. The slab is Ti30Si60, with its lowest 50 atoms held, in a cell of 1.36 nm² by 25 Å, with a dipole correction. Its k-mesh is 2×2 shifted for structures and 3×3 for energies, which are extrapolated from a Gaussian smearing of 0.2 eV. Each energy had a search for lower electronic states. rev-vdW-DF2's also tested for a magnet, and the other methods have spin only where it found one. Free molecules and solids were relaxed in rev-vdW-DF2 too, in cells and meshes of their own, and each method has one cutoff for them and the slab. Atoms count as bonded within 1.22 times the sum of their covalent radii plus 0.1 Å, and hollows of different stacking aren't told apart. Wavenumbers are with the slab held still, so by the reduced mass the stretch of a bond to one of its atoms is too low, by up to about half where that atom is much the lighter.", "search": "The learned potential PET-MAD relaxed 112 starts, which were made by docking it at random sites. It then tried 64 changes to the lowest. Another learned potential relaxed 144 more starts. DFT relaxed 1 of the proposed structures.", "known_errors": ["Against 9 binding energies of H, O and small molecules on Ru, Rh and Ir, derived from measurements, the mean absolute error was 0.33 eV (29% of the mean size) in rev-vdW-DF2, 0.49 (43%) in r²SCAN+rVV10, 0.33 (29%) in optB88-vdW and 0.29 (25%) in RPBE. In rev-vdW-DF2, all of them were too strong. RPBE's error is mostly that of NH₃ and two alkanes, which it binds too weakly or not at all. In rev-vdW-DF2, 7 differences between them of over 0.2 eV (0.61 on average) were 25% off, and 100% had the right sign. So rev-vdW-DF2 missed our pass mark (0.2 eV and 25%, with differences under 50% off and 85% right in sign). Trends between faces are barely tested. No measured case had a halogen, a precursor or a large ligand, or was on Mo or a compound.", "In all 26 whole reactions that were checked against tabulated enthalpies (of metal halides, carbonyls and RuO₄), all four methods put the way from the gaseous precursor to the film too far uphill, by a mean 1.6 to 1.9 eV a molecule (47% to 57% of the mean size). Their spread doesn't show this error, and how it's shared among the steps is unknown.", "A random 75 early fragments were searched again, about three times as hard and from another seed. In rev-vdW-DF2 that found a state over 0.1 eV lower (3% of a mean formation energy) in 6 of them, by at most 0.8 eV. The larger ones among them had had about 50 to 65 starts on PET-MAD, where later ones have 112."], "first_starts_that_became_something_else_on_PET-MAD": {"TiCl* + CH3*": 22, "Ti(CH3)* + Cl*": 1}, "formation_energy_eV": {"reaction": "Ti(solid) + CH4(g) + HCl(g) → Ti(CH3)Cl* + H2(g)", "rev-vdW-DF2": -2.12, "r²SCAN+rVV10": -2.38, "optB88-vdW": -2.15, "RPBE": -1.41, "range": "0.97 eV, 48% of their mean size (0.26 eV without RPBE)", "signs": "agree"}, "in_rev-vdW-DF2": {"bonded": "Ti to 4 Si and 2 Ti; C to 1 Si", "bonds_to_the_slab_Å": {"Ti1–Si(s)": [2.52, 2.62, 2.69, 2.83], "Ti1–Ti(s)": [2.82, 2.92], "C2–Si(s)": [1.97]}, "own_bonds_Å": {"Ti1–C2": 2.46, "C2–H3": 1.11, "C2–H4": 1.1, "C2–H5": 1.1, "Ti1–Cl6": 2.25}, "bader_charge_e": 0.04, "bader_charges_e": {"Ti1": 1.25, "C2": -0.74, "H3": 0.02, "H4": 0.07, "H5": 0.04, "Cl6": -0.59}, "work_function_eV": {"clean": 4.95, "with_it": 4.94}, "d_band_centre_of_the_bonded_atoms_when_clean_eV": 1.01, "largest_move_of_a_slab_atom_Å": 0.15, "structure_Å": "Ti1 0.00 0.00 0.74; C2 -2.26 0.51 1.58; H3 -1.41 1.06 2.05; H4 -3.08 1.24 1.65; H5 -2.51 -0.37 2.20; Cl6 0.97 0.11 2.77; Si(s) -0.40 -0.41 -1.89; Ti(s) -0.60 2.17 -1.12; Ti(s) 2.12 -0.24 -1.10; Si(s) -2.38 0.14 -0.35; Si(s) 0.42 -2.27 -0.28; Si(s) 1.75 2.10 0.03"}, "run_times": ["a search for a fragment's poses with the learned potential PET-MAD (96 atoms): 425 s on 16 vCPUs (Intel Xeon).", "relaxations with a learned potential, and not DFT (96 atoms): 27 s on one shared H100.", "rev-vdW-DF2 relaxation of a slab, 2 runs (90 to 96 atoms): 52 to 389 s each on 16 vCPUs (Intel Xeon).", "rev-vdW-DF2 single point on a slab, with a search for lower electronic states, 3 runs (90 to 96 atoms): 31 to 1,888 s each on 16 vCPUs (AMD EPYC, Intel Xeon).", "r²SCAN+rVV10 single point on a slab, with a search for lower electronic states, 2 runs (90 to 96 atoms): 119 to 319 s each on 16 vCPUs (AMD EPYC, Intel Xeon).", "optB88-vdW single point on a slab, with a search for lower electronic states, 2 runs (90 to 96 atoms): 33 to 179 s each on 16 vCPUs (AMD EPYC, Intel Xeon).", "RPBE single point on a slab, with a search for lower electronic states, 2 runs (90 to 96 atoms): 44 to 104 s each on 16 vCPUs (AMD EPYC, Intel Xeon).", "rev-vdW-DF2 force constants of an adsorbate by finite differences in the DFT code (96 atoms): 1,903 s on 16 vCPUs (Intel Xeon)."]}